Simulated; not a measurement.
{"material": "anatase TiO₂ with 1 Al for Ti and 1 P for Ti in 8 formula units, in the lowest arrangement found, stress-free", "wanted": "its permittivity, soft modes and gap, as a capacitor's dielectric", "series": ["anatase TiO₂ with 1 Al for Ti in 8 formula units, made neutral, in the lowest arrangement found, stress-free: what makes it neutral changes", "anatase TiO₂ with 1 Al for Ti and 1 M for Ti in 8 formula units, in the lowest arrangement found, stress-free: M changes", "anatase TiO₂ with n times 1 Al for Ti and 1 P for Ti, in the lowest arrangement found, stress-free: the share changes", "anatase TiO₂ with 1 M for Ti and 1 P for Ti in 8 formula units, in the lowest arrangement found, stress-free: M changes"], "method": "Plane-wave PAW DFT in VASP 6.6.1 (a patched build, r10), at 0 K and without spin, in a neutral periodic cell, Ti₆AlPO₁₆. It has a cutoff of 600 eV, mostly the GW potentials, a correction for Pulay stress, and 8 k-points, moved a quarter of a step off Γ. The learned potential PET-MAD relaxed all 3 distinct arrangements of the added and missing atoms. It then searched for distortions from 40 shaken starts, and PBEsol relaxed its lowest 2 minima and went on from the lowest. Each functional relaxed the atoms and the lattice itself, and went on downhill wherever a vibration at Γ was unstable, alone or with a strain, whose stiffness was taken from the learned potential. So only distortions with this cell's period were tried. Force constants are by central differences: along all 69 directions in PBEsol, and along the soft and polar ones (15 in r²SCAN+rVV10 and 15 in the LDA) in the others, with PBEsol's between the rest. Optical permittivities and Born charges are by perturbation theory, which VASP doesn't have for meta-GGAs. So each permittivity that is labelled r²SCAN+rVV10 has that functional's structure and forces, but PBEsol's optical part and Born charges on that structure. For fields of 1 MV/cm, the atoms are relaxed at fixed strain under the field's forces on their zero-field Born charges, with the symmetry that the field leaves. Gaps are on a finer mesh through Γ. A hybrid's is for the r²SCAN+rVV10 structure, as PBEsol's gap there plus the hybrid's change from it on a coarse mesh. The dielectric-dependent hybrid is PBE0 with its share of exact exchange set to 1 over PBEsol's mean optical permittivity there.", "definitions": "Permittivities are relative and at fixed strain, for one domain with classical ions at 0 K, and have no part from moving walls, hopping defects or carriers. a, b and c are the conventional axes of the ideal anatase structure, as this cell deforms them. Where it shears them, values along a, b and c are along the three perpendicular directions that lie nearest to them. A mean is a third of the trace. A numerical range is for every force constant being 0.1 eV/Å² stiffer or softer, and a permittivity is given as over a value where a direction that carries a dipole is too flat to resolve. The permittivity between two fields is the change in electric displacement over the change in field, each applied to the relaxed cell. An axis's soft mode is the lowest transverse vibration that gives at least a tenth of the ions' permittivity along it, or else the one that gives most. Where several give about a tenth, a slight change in the forces can change which that is. A negative frequency is an imaginary one. A polar distortion is one that allows a polarisation which the ions on their ideal sites wouldn't, and may be only a dopant's off-centring. Shifts are from the nearest ideal sites, less the anions' mean shift. Their polarisation has no part from the electrons, and includes that of the atoms that move around a dopant or vacancy, which isn't ferroelectricity. Space groups hold within 0.012 Å, and coordinations are Hoppe's effective ones. A cell's framework is the bonds of the cations on Ti's sites, up to 1.3 times each one's mean length. The cell counts as its phase while it keeps most of the ideal framework's bonds, gains few others, and keeps roughly its shape, so it may be tilted, distorted, or rebuilt around a dopant.", "known_errors": ["Against measurements, where the first method is judged by marks that were set beforehand. In these checks alone, a cell with any polar distortion counts as having a 1/ε of 0, since none of the measured crystals is ferroelectric.", "1/ε of rutile, anatase, SnO₂ and GeO₂ at room temperature, in r²SCAN+rVV10, PBEsol and the LDA: 7 values are off by a mean 27%, 31% and 21%, or with signs −23%, −31% and −19% (mark 20%). That misses.", "1/ε of rutile, titanates and BaZrO₃ under 50 K, in r²SCAN+rVV10, PBEsol and the LDA: 6 values are off by a mean 32%, 49% and 31%, or with signs −27%, −49% and −2.7% (mark 20%). That misses.", "1/ε between undoped oxides or their axes, in r²SCAN+rVV10, PBEsol and the LDA: 20 changes are off by 23%, 24% and 26% of their mean size (mark 50%); the sign is right in 20, 20 and 20 of 20 (mark 80%). That passes. Scored again afterwards, with each polar cell's own permittivity: 20 changes are off by 24%, 26% and 26% of their mean size; the sign is right in 20, 19 and 20 of 20.", "1/ε with doping or alloying, in rutile, perovskites and MgO, where Al in rutile has only a sign, in r²SCAN+rVV10, PBEsol and the LDA: 7 changes are off by 132%, 122% and 136% of their mean size (mark 50%); the sign is right in 8, 5 and 7 of 10 (mark 80%). That misses. Scored again afterwards, with each polar cell's own permittivity: 7 changes are off by 62%, 72% and 63% of their mean size; the sign is right in 8, 6 and 7 of 10.", "SrTiO₃'s permittivity between ±1 MV/cm at room temperature, from a fit that is probably extrapolated, and which of two directions in rutile a field lowers more, in r²SCAN+rVV10, PBEsol and the LDA: 1 value is off by 39%, 54% and 17%, or with signs 39%, 54% and 17% (mark 30%); the sign is right in 1, 1 and 1 of 1 (mark 100%). That misses.", "Undoped oxides' soft modes at room temperature, in r²SCAN+rVV10, PBEsol and the LDA: 11 values are off by a mean 17%, 27% and 15%, or with signs −14%, −27% and −9% (mark 15%). That misses.", "Undoped oxides' lattice constants at room temperature, in r²SCAN+rVV10, PBEsol and the LDA: 12 values are off by a mean 0.2%, 0.3% and 1.2%, or with signs −0.2%, −0.3% and −1.2% (mark 0.5%). That passes.", "Undoped oxides' optical permittivity, which for the first method is PBEsol's on its structure, in r²SCAN+rVV10, PBEsol and the LDA: 7 values are off by a mean 15%, 16% and 15%, or with signs 15%, 16% and 15% (mark 10%). That misses.", "Undoped oxides' gaps, mostly optical ones, in HSE06, the dielectric-dependent hybrid, r²SCAN+rVV10, PBEsol and the LDA: 18 values are off by a mean 8%, 6%, 29%, 42% and 40%, or with signs −2.6%, 3.0%, −29%, −42% and −40% (mark 10%); 11 changes are off by 38%, 20%, 38%, 48% and 43% of their mean size (mark 50%); the sign is right in 10, 11, 10, 9 and 10 of 11 (mark 80%). That passes.", "A ferroelectric cell's permittivity is that of one frozen domain. So a dopant or strain that makes it more polar can lower it here, and yet raise it at room temperature, by bringing the Curie point nearer. No such permittivity has a check against measurements.", "A finer k-mesh moved a soft mode's force constant by up to 0.1 eV/Å² in rutile, anatase and SrTiO₃, which is about 3% of a permittivity of 100, and 30% of one of 1,000. Equivalent axes can differ by as much. Four cases were repeated whole on finer meshes, which moved their gaps by under 1%.", "In the first 63 repeats in Quantum ESPRESSO, with other potentials, PBEsol's 1/ε differed by a median 3%. Soft crystals differed more: KTaO₃'s permittivity was about 330 here and 2,500 there, and BaO's 109 and 75.", "A doped cell is one arrangement, and not an average over them. So the arrangement, and the cell's shape, can decide the sign of a change, and of a trend with the share.", "The learned potential slightly favours polar forms. Of the first 135 cells that were searched again from another seed, two ended lower, by 1 and 4 meV per formula unit. "], "doubts": ["Some of these results are doubtful; see the notes after them."], "static_permittivity_along_a_b_c": {"r²SCAN+rVV10": [30.6, 41.5, 18.8], "PBEsol": [32.2, 42.4, 19.6], "LDA": [29.7, 35.7, 18.6]}, "mean_static_permittivity": {"r²SCAN+rVV10": 30.3, "PBEsol": 31.4, "LDA": 28.0}, "principal_static_permittivities": {"r²SCAN+rVV10": [17.9, 30.8, 42.3], "PBEsol": [18.6, 32.3, 43.3], "LDA": [17.6, 29.8, 36.7]}, "optical_permittivity_along_a_b_c": {"PBEsol on the r²SCAN+rVV10 structure": [5.7, 5.3, 5.15], "PBEsol": [5.68, 5.28, 5.15], "LDA": [5.77, 5.37, 5.19]}, "along b (the most polarisable axis in PBEsol)": {"static_permittivity's_numerical_range": {"r²SCAN+rVV10": [40.2, 44.1], "PBEsol": [41.3, 44.0], "LDA": [34.7, 38.5]}, "permittivity_between_fields_of_±1_MV_per_cm": {"r²SCAN+rVV10": 41.4, "PBEsol": 41.8, "LDA": 35.4}, "polarisation_gained_in_each_field_uC_per_cm2": {"r²SCAN+rVV10": [3.58, 3.58], "PBEsol": [3.6, 3.63], "LDA": [3.04, 3.05]}, "energy_stored_in_each_field_J_per_cm3": {"r²SCAN+rVV10": [1.78, 1.79], "PBEsol": [1.77, 1.79], "LDA": [1.51, 1.52]}}, "soft_mode_along_a_b_c_per_cm": {"r²SCAN+rVV10": [134, 106, 256], "PBEsol": [119, 111, 249], "LDA": [292, 107, 256]}, "its_share_of_the_ions'_permittivity": {"r²SCAN+rVV10": [0.1, 0.14, 0.19], "PBEsol": [0.1, 0.14, 0.18], "LDA": [0.2, 0.11, 0.18]}, "the_cell's_lowest_and_highest_optical_vibration_per_cm": {"PBEsol": [54, 1056]}, "gap_eV": {"r²SCAN+rVV10": 2.49, "PBEsol": 2.1, "LDA": 2.07, "HSE06": 3.62, "dielectric-dependent hybrid": 3.77}, "dielectric-dependent_hybrid's_share_of_exact_exchange": 0.186, "space_group": {"r²SCAN+rVV10": "P1, with a polar distortion", "PBEsol": "P1, with a polar distortion", "LDA": "P1, with a polar distortion"}, "a_b_c_A": {"r²SCAN+rVV10": [3.644, 3.852, 9.594], "PBEsol": [3.651, 3.85, 9.633], "LDA": [3.619, 3.806, 9.541]}, "angles_deg": {"r²SCAN+rVV10": [88.8, 90.4, 90.0], "PBEsol": [89.0, 90.5, 90.0], "LDA": [88.9, 90.4, 90.0]}, "volume_per_formula_unit_A3": {"r²SCAN+rVV10": 33.66, "PBEsol": 33.85, "LDA": 32.85}, "mean_polar_shift_of_Ti_along_a_b_c_A": {"r²SCAN+rVV10": [0.044, 0.014, 0.005], "PBEsol": [0.042, 0.015, 0.01], "LDA": [0.044, 0.013, 0.003]}, "polarisation_of_the_ions'_shifts_by_formal_charges_uC_per_cm2": {"r²SCAN+rVV10": 20.0, "PBEsol": 18.7, "LDA": 19.4}, "what_explains_them_in_r²SCAN+rVV10": {"by_element": {"Ti": {"mean_bond_A": 1.922, "shortest_bond_A": 1.736, "coordination": 5.3, "largest_shift_A": 0.41, "mean_PBEsol_born_charge_along_a_b_c_e": [6.04, 5.47, 5.13]}, "Al": {"mean_bond_A": 1.881, "shortest_bond_A": 1.825, "coordination": 5.6, "largest_shift_A": 0.16, "mean_PBEsol_born_charge_along_a_b_c_e": [3.78, 3.39, 3.26]}, "P": {"mean_bond_A": 1.547, "shortest_bond_A": 1.52, "coordination": 4.0, "largest_shift_A": 0.61, "mean_PBEsol_born_charge_along_a_b_c_e": [4.31, 4.81, 4.28]}, "O": {"largest_shift_A": 0.58, "mean_PBEsol_born_charge_along_a_b_c_e": [-2.77, -2.56, -2.39]}}, "framework's_bonds": {"ideal": 48, "lost": 3, "new": 0}, "valence_edge": {"over_the_mean_potential_at_the_oxygen_cores_eV": 122.73, "elements'_shares": {"O": 0.95}}, "conduction_edge": {"over_the_mean_potential_at_the_oxygen_cores_eV": 125.21, "elements'_shares": {"Ti": 0.97}}}, "changes": {"from": "anatase TiO₂, stress-free", "1000 over the mean static permittivity": {"r²SCAN+rVV10": 12.0, "PBEsol": 12.5, "LDA": 13.3, "methods_agree_on_the_sign": "yes"}, "the permittivity between fields of ±1 MV/cm along the most polarisable axis": {"r²SCAN+rVV10": -15.9, "PBEsol": -20.8, "LDA": -17.7, "methods_agree_on_the_sign": "yes"}, "the gap, in eV": {"r²SCAN+rVV10": -0.06, "PBEsol": -0.04, "LDA": -0.04, "HSE06": -0.07, "dielectric-dependent hybrid": 0.27, "methods_agree_on_the_sign": "no"}}, "r²SCAN+rVV10_structure": {"cell_A": [[3.644, 3.852, 0.029], [3.644, -3.851, -0.053], [0.031, -0.103, -9.593]], "fractional_positions": {"Ti": "0.0145 0.4873 0.4968; 0.2828 0.3125 0.2627; 0.9946 0.9733 0.9958; 0.2468 0.7520 0.7500; 0.7597 0.2380 0.7510; 0.5055 0.4861 0.9788", "Al": "0.4918 0.0103 0.5114", "P": "0.6868 0.8091 0.2848", "O": "0.0194 0.4818 0.2951; 0.9743 0.5224 0.7048; 0.0364 0.0270 0.7933; 0.4828 0.0037 0.3073; 0.2614 0.2376 0.0736; 0.2766 0.2684 0.4680; 0.5278 0.9710 0.7039; 0.9073 0.9381 0.2065; 0.2414 0.7656 0.5414; 0.2604 0.7432 0.9562; 0.4688 0.4613 0.7879; 0.7606 0.2383 0.5392; 0.7642 0.7216 0.9815; 0.7400 0.7490 0.4406; 0.7499 0.2277 0.9546; 0.5462 0.5747 0.2149"}}, "notes_on_the_results": {"doubts": ["In r²SCAN+rVV10 and PBEsol the cell is polar, so its permittivity may be a frozen ferroelectric's, and far from that at room temperature."]}, "run_times": ["a search with the learned potential PET-MAD (24 atoms): 114 s on 16 vCPUs (AMD EPYC).", "PBEsol relaxation in VASP, 3 runs (24 atoms): 164 to 280 s each on 16 vCPUs (AMD EPYC).", "PBEsol forces on displaced atoms in VASP, 6 runs (24 atoms): 887 to 1,362 s each on 16 vCPUs (AMD EPYC, Intel Xeon).", "r²SCAN+rVV10 relaxation in VASP (24 atoms): 937 s on 16 vCPUs (AMD EPYC).", "PBEsol permittivity and Born charges by perturbation theory in VASP, 2 runs (24 atoms): 545 to 604 s each on 16 vCPUs (AMD EPYC).", "r²SCAN+rVV10 forces on displaced atoms in VASP, 4 runs (24 atoms): 563 to 989 s each on 16 vCPUs (AMD EPYC).", "r²SCAN+rVV10 relaxation under constant forces in VASP, 2 runs (24 atoms): 596 to 683 s each on 16 vCPUs (AMD EPYC).", "r²SCAN+rVV10 levels on a fine mesh in VASP (24 atoms): 410 s on 16 vCPUs (AMD EPYC).", "PBEsol relaxation under constant forces in VASP, 2 runs (24 atoms): 118 to 125 s each on 16 vCPUs (AMD EPYC).", "PBEsol levels on a fine mesh in VASP, 2 runs (24 atoms): 159 to 180 s each on 16 vCPUs (Intel Xeon).", "LDA relaxation in VASP (24 atoms): 215 s on 16 vCPUs (AMD EPYC).", "LDA forces on displaced atoms in VASP, 3 runs (24 atoms): 92 to 617 s each on 16 vCPUs (AMD EPYC).", "LDA permittivity and Born charges by perturbation theory in VASP (24 atoms): 409 s on 16 vCPUs (AMD EPYC).", "LDA relaxation under constant forces in VASP, 2 runs (24 atoms): 132 to 138 s each on 16 vCPUs (AMD EPYC).", "LDA levels on a fine mesh in VASP (24 atoms): 345 s on 16 vCPUs (AMD EPYC).", "HSE06 single point in VASP (24 atoms): 671 s on 32 vCPUs (AMD EPYC).", "dielectric-dependent hybrid single point in VASP (24 atoms): 657 s on 32 vCPUs (AMD EPYC)."]}